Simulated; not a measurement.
{"formula": "Ru2TaIn", "space_group": "P4/mmm", "property": "relaxed structure and formation energy", "method": {"name": "r²SCAN", "program": "dft", "known_error": "On alloys and other crystals with few anions or none in our tests, it missed measured formation enthalpies by 0.05 eV per atom and volumes by 1.5% on average. Its competing phases and elements may have used any of our builds. Put on one zero, their energies agreed within 0.13 meV per atom in nine of ten, but about one magnetic run in fifty ended in another state."}, "notes": ["A learned potential took the relaxation's first steps, and DFT finished it. No distortion of lower symmetry was looked for, except any that an order of spins or orbitals brings, so the crystal may be unstable against one.", "The values with spin–orbit coupling rest on a further run, with no atom moved. All the others leave it out.", "The hull is built from a list of measured and predicted phases of these elements, in the same method. Most of those were relaxed by a learned potential and then loosely by DFT, which in a few left the potential's cell as it was.", "In our tests the cohesive energies of 22 transition metals missed by 0.4 eV per atom on average, and a compound carries its elements' errors in proportion.", "The states at the Fermi level are averaged over about 0.1 eV.", "The formation energy is relative to hcp Ru, bcc Ta and tetragonal In."], "structure": {"cell": {"a": 3.184, "c": 6.347}, "sites": [["Ru", "2g", 0, 0, 0.2332], ["Ta", "1c", 0.5, 0.5, 0], ["In", "1d", 0.5, 0.5, 0.5]], "relaxed_in": "r²SCAN", "before_relaxation": {"source": "a calculated one from the Open Quantum Materials Database", "space_group": "P4/mmm", "cell": {"a": 3.209, "c": 6.399}, "sites": [["Ru", "2g", 0, 0, 0.2333], ["Ta", "1c", 0.5, 0.5, 0], ["In", "1d", 0.5, 0.5, 0.5]]}}, "values": {"formation_energy_eV_per_atom": -0.415, "energy_above_hull_meV_per_atom": 16, "cohesive_energy_eV_per_atom": 6.15, "band_gap_eV": 0.0, "states_at_fermi_level_per_eV_per_atom": 0.27, "unenhanced_sommerfeld_coefficient_mJ_per_K2_per_mol_of_atoms": 0.63, "density_g_per_cm3": 12.85, "volume_Å3_per_atom": 16.09, "magnetic_order": "none", "formation_energy_with_spin_orbit_eV_per_atom": -0.421, "band_gap_with_spin_orbit_eV": 0.0, "states_at_fermi_level_with_spin_orbit_per_eV_per_atom": 0.27, "dimensions_of_bonding": 3, "is_polar": false, "nearest_neighbours_Å": {"Ru–Ta": 2.69, "Ru–In": 2.82}, "neighbours": {"Ru": "4 Ta at 2.69 Å, 4 In at 2.82 Å and 5 Ru (1 at 2.96 and 4 at 3.18 Å)", "Ta": "8 Ru at 2.69 Å, 2 In at 3.17 Å and 4 Ta at 3.18 Å", "In": "8 Ru at 2.82 Å, 2 Ta at 3.17 Å and 4 In at 3.18 Å"}, "lowest_mixture_of_other_formulas": [{"formula": "Ta3Ru5", "space_group": "Pbam", "share_of_atoms": 0.667, "formation_energy_eV_per_atom": -0.401, "structure_is_by_analogy": true}, {"formula": "RuIn3", "space_group": "P4_2/mnm", "share_of_atoms": 0.333, "formation_energy_eV_per_atom": -0.243, "structure_is_from": "the Materials Project"}], "energy_above_that_mixture_meV_per_atom": -67}, "notes_on_the_results": {"notes": ["The crystal lies 16 meV per atom above another structure of this formula, one from the Materials Project in space group Fm-3m. That structure has a formation energy of −0.432 eV per atom and 15.9 Å³ per atom, and is listed with 4 atoms in its primitive cell. On its own mesh of k-points, that structure's gap is zero in r²SCAN.", "The relaxed crystal is itself among the listed phases, one from OQMD.", "No lower state came from starting with parallel spins. The first, coarse run had moments, which died in the relaxation.", "It has no gap, as the valence and conduction bands overlap, by at least 0.30 eV.", "With spin–orbit coupling it has no gap, as the valence and conduction bands overlap by at least 0.28 eV. Without it there is none, as they overlap by at least 0.30 eV. The two overlaps come from different k-points, so a change in them needn't all be the coupling's."]}, "run_times": {"relaxation_and_ground_state": ["The learned potential PET-MAD, first guess at the structure, which DFT may not use (4 atoms): 11 s on 4 vCPUs (AMD EPYC).", "r²SCAN single point, 4 runs (4 atoms): from 4 s (486 k-points, light settings) to 6 s (486 k-points, spin-polarised, light settings) on 4 vCPUs, summing to 20 s.", "r²SCAN relaxation, 3 runs (4 atoms, 5 steps): from 14 s (512 k-points, spin-polarised) to 22 s (3,150 k-points) on 4 vCPUs (Intel Xeon), summing to 54 s.", "r²SCAN single point with band energies, 4 runs (4 atoms, 648 k-points): from 9 s (bands at 306 k-points) to 13 s (bands at 932 k-points) on 4 vCPUs, summing to 42 s.", "r²SCAN single point with density of states (4 atoms, 2,250 k-points): 7 s on 4 vCPUs (AMD EPYC 9R45).", "r²SCAN+SOC single point with density of states (4 atoms, 2,250 k-points): 28 s on 4 vCPUs (Intel Xeon 6975P-C).", "r²SCAN+SOC single point with band energies (4 atoms, 2,250 k-points, bands at 12 k-points): 38 s on 4 vCPUs (Intel Xeon Platinum 8488C).", "Together these used 13 vCPU-minutes."]}}